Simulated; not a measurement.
{"formula": "In3Te", "space_group": "Pmmn", "property": "Bader charges", "method": {"name": "r²SCAN+rVV10, with Bader's analysis of the density", "program": "our DFT code", "known_error": "In our tests on over 100 crystals, our DFT code's and VASP's mean charges of an element differed by 0.01 e in the median, and by about 0.3 e at most, in perchlorates, where our DFT code's match a calculation with all the electrons."}, "notes": ["Sites are numbered by element in the order of the structure's list, and are given only where an element's atoms differ by 0.05 e or more.", "A Bader charge is not an oxidation state: in a salt it's usually smaller, and in an alloy it also counts how the atoms share the space.", "Our own script averages the atoms' charges, and gives any maximum of the density on a bond between two like atoms of a non-metal or metalloid to those atoms.", "Electrons between the atoms, as in an electride, count as an atom's unless the density has a maximum there.", "The values leave out spin–orbit coupling."], "values": {"mean_charges_e": {"In": 0.25, "Te": -0.74}, "charges_of_unlike_sites_e": {"In1": 0.35, "In2": 0.2}, "mean_basin_volumes_Å3": {"In": 25.8, "Te": 35.4}}, "structure": {"origin_choice": 2, "cell": {"a": 5.442, "b": 6.397, "c": 6.477}, "sites": [["In", "2a", 0.25, 0.25, 0.1549], ["In", "4e", 0.25, 0.001, 0.6223], ["Te", "2b", 0.25, 0.75, 0.0941]], "relaxed_in": "r²SCAN+rVV10", "starting_structure": "a calculated one from the Alexandria database"}, "ground_state": {"method": "r²SCAN+rVV10", "program": "our DFT code", "energy_above_hull_meV_per_atom": 137, "magnetic_order": "none"}, "run_times": {"this_property": ["Our DFT code, r²SCAN+rVV10 single point with Bader charges (8 atoms, 420 k-points): 14 s on 16 vCPUs (Intel Xeon)."]}}